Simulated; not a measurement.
{"formula": "Ba3Fe2ScO9", "space_group": "P-3m1", "property": "electric field gradients and quadrupole couplings", "method": {"name": "r²SCAN+U (U = 2.5 eV on Fe)", "program": "dft", "known_error": "In our tests on 74 crystals, none a known magnet or with a U, 83 quadrupole couplings lay typically 10% from the measured ones, but small ones can be far off, and in four salts with nearly degenerate d orbitals Fe's Mössbauer splittings were mostly 1.6 to 3 times too large."}, "notes": ["The gradients are for atoms at rest. Vzz is the tensor's principal value of largest size. A coupling is the size of eQVzz/h, for the isotope's tabulated quadrupole moment Q (Stone, IAEA, INDC(NDS)-0833, 2021). A site's number counts its element's sites in the structure's order.", "The gradients are those of the magnetic state, whose order, uneven filling of the orbitals or slight distortion can give a site a gradient or an asymmetry that the structure's symmetry forbids. Where it makes a site's atoms differ, the largest is given. An NQR line leaves out the hyperfine field of that order, which would split it.", "The remaining notes are on the crystal's structure and ground state.", "r²SCAN+U can choose the wrong magnetic order, or give one to a crystal that really has none."], "caution": "Some of these results are doubtful; see the notes after them.", "structure": {"cell": {"a": 5.668, "c": 6.929}, "sites": [["Ba", "1a", 0, 0, 0], ["Ba", "2d", "1/3", "2/3", 0.3281], ["Fe", "2d", "1/3", "2/3", 0.8315], ["Sc", "1b", 0, 0, 0.5], ["O", "3e", 0.5, 0, 0], ["O", "6i", 0.1738, 0.8262, 0.6769]], "relaxed_in": "r²SCAN+U (U = 2.5 eV on Fe)", "starting_structure": "a calculated one from the Alexandria database"}, "values": {"sites": {"Ba1": {"Vzz_1e21_V_per_m2": 0.92, "asymmetry": 0.0, "isotope": "137Ba", "quadrupole_coupling_size_MHz": 5.26, "highest_NQR_line_MHz": 2.63}, "Ba2": {"Vzz_1e21_V_per_m2": -0.39, "asymmetry": 0.0, "isotope": "137Ba", "quadrupole_coupling_size_MHz": 2.22, "highest_NQR_line_MHz": 1.11}, "Fe": {"Vzz_1e21_V_per_m2": 0.69, "asymmetry": 0.0}, "Sc": {"Vzz_1e21_V_per_m2": -0.3, "asymmetry": 0.0, "Vzz_axis": "along c", "isotope": "45Sc", "quadrupole_coupling_size_MHz": 1.6, "highest_NQR_line_MHz": 0.343}, "O1": {"Vzz_1e21_V_per_m2": 15.9, "asymmetry": 0.03, "isotope": "17O", "quadrupole_coupling_size_MHz": 9.82, "highest_NQR_line_MHz": 2.94}, "O2": {"Vzz_1e21_V_per_m2": 9.46, "asymmetry": 0.01, "isotope": "17O", "quadrupole_coupling_size_MHz": 5.85, "highest_NQR_line_MHz": 1.76}}}, "ground_state": {"method": "r²SCAN+U", "program": "dft", "energy_above_hull_meV_per_atom": 37, "magnetic_order": "ferromagnetic"}, "notes_on_the_results": {"notes": ["At Ba1, Ba2, Fe, O1 and O2, a coarser mesh of k-points may change the gradient by up to a quarter, or by 0.04 × 10²¹ V/m² where it is small.", "The remaining notes are on the crystal's structure and ground state.", "The electrons with a U may settle in several states, and this is the lowest that a search found in this cell.", "The crystal comes out as a metal with its U, which suits insulators: a U favours moments, and an order of charges or orbitals that would open a gap can be missed."]}, "run_times": {"this_property": ["r²SCAN+U single point with electric field gradients, 2 runs (15 atoms, spin-polarised): 25 s (525 k-points) and 37 s (972 k-points) on 16 vCPUs (AMD EPYC)."]}}